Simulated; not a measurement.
{"formula": "SrNi4Zn8", "space_group": "I4/mmm", "property": "plasma frequency and Fermi velocity", "method": {"name": "r²SCAN", "program": "The DFT code and BoltzTraP2 26.3.1", "known_error": "In our tests on 28 metals, its plasma frequencies missed the measured ones by 13% in the median and were mostly too high, most of all in the magnets Fe and FeSn, at 1.7 and 2.6 times the measured."}, "notes": ["BoltzTraP2 interpolated the bands from 1881 irreducible k-points. The sums over the Fermi surface are at 300 K, without spin–orbit coupling. The plasma frequency is Drude's, unscreened. All electrons are taken to have one mean free path λ, which isn't calculated. Correlations that make electrons heavier are left out."], "structure": {"cell": {"a": 8.599, "c": 5.01}, "sites": [["Sr", "2a", 0, 0, 0], ["Ni", "8f", 0.25, 0.25, 0.25], ["Zn", "8i", 0.3437, 0, 0], ["Zn", "8j", 0.2666, 0.5, 0]], "relaxed_in": "r²SCAN", "starting_structure": "a calculated one from the Alexandria database"}, "values": {"plasma_frequency_eV": 5.26, "rms_fermi_velocity_1e5_m_per_s": 5.83, "resistivity_times_mean_free_path_1e-16_ohm_m2": 10.9, "lowest_plasma_frequency_eV": 3.94, "highest_plasma_frequency_eV": 5.8, "resistivity_times_mean_free_path_along_best_axis_1e-16_ohm_m2": 9.05, "resistivity_times_mean_free_path_along_worst_axis_1e-16_ohm_m2": 18.8}, "ground_state": {"method": "r²SCAN", "program": "dft", "energy_above_hull_meV_per_atom": 39, "magnetic_order": "none"}, "notes_on_the_results": {"notes": ["The plasma frequency is 5.80 eV in the ab plane and 3.94 along c, with a root mean square of 5.26. On their own k-mesh, these sums have 0.44 states per eV and atom at the Fermi level.", "The resistivity times λ is 9.05 × 10⁻¹⁶ Ω m² in the ab plane and 18.8 along c, with a harmonic mean of 10.9."]}, "run_times": {"this_property": ["r²SCAN single point with band energies (13 atoms, 256 k-points, bands at 51 k-points): 23 s on 4 vCPUs (AMD EPYC).", "r²SCAN single point with band energies, 9 runs (13 atoms, 256 k-points): from 11 s (bands at 120 k-points) to 34 s (bands at 940 k-points) on 16 vCPUs (AMD EPYC), summing to 3.6 min.", "BoltzTraP2, band interpolation and Boltzmann transport, 5 runs (13 atoms, 6 bands): from 4 s (51 irreducible k-points) to 32 s (1,881 irreducible k-points) on 4 vCPUs (AMD EPYC), summing to 57 s.", "Together these used 64 vCPU-minutes."]}}